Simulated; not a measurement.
{"formula": "Zr2V2Rh", "space_group": "I4/mmm", "property": "relaxed structure and formation energy", "method": {"name": "r²SCAN", "program": "dft", "known_error": "On magnetic metals in our tests, it missed measured formation enthalpies by 0.08 eV per atom and volumes by 2% on average. Its competing phases and elements may have used any of our builds. Put on one zero, their energies agreed within 0.13 meV per atom in nine of ten, but about one magnetic run in fifty ended in another state."}, "notes": ["A learned potential took the relaxation's first steps, and DFT finished it. No distortion of lower symmetry was looked for, except any that an order of spins or orbitals brings, so the crystal may be unstable against one.", "The hull is built from a list of measured and predicted phases of these elements, in the same method. Most of those were relaxed by a learned potential and then loosely by DFT, which in a few left the potential's cell as it was.", "In our tests the cohesive energies of 22 transition metals missed by 0.4 eV per atom on average, and a compound carries its elements' errors in proportion.", "The states at the Fermi level are averaged over about 0.1 eV.", "The formation energy is relative to ω-Zr (lower in r²SCAN than its usual form), bcc V and fcc Rh.", "Our list of phases has no other structure of this formula, so none was compared.", "r²SCAN can give a metal moments that are too large, or that the real one lacks, and can choose the wrong order."], "caution": "Some of these results are doubtful; see the notes after them.", "values": {"formation_energy_eV_per_atom": -0.328, "energy_above_hull_meV_per_atom": 53, "cohesive_energy_eV_per_atom": 5.56, "band_gap_eV": 0.0, "states_at_fermi_level_per_eV_per_atom": 0.76, "unenhanced_sommerfeld_coefficient_mJ_per_K2_per_mol_of_atoms": 1.79, "density_g_per_cm3": 7.44, "volume_Å3_per_atom": 17.28, "magnetic_order": "antiferromagnetic", "kind_of_order_is_decided_in_this_method": true, "net_moment_μB_per_formula_unit": 0.0, "dimensions_of_bonding": 3, "is_polar": false, "nearest_neighbours_Å": {"V–V": 2.68, "Zr–Rh": 2.83}, "neighbours": {"Zr": "4 Rh at 2.83 Å, 5 V (4 at 2.89 and 1 at 3.09 Å) and 5 Zr (4 at 3.27 and 1 at 3.28 Å)", "V": "8 V (4 at 2.68 and 4 at 3.27 Å) and 5 Zr (4 at 2.89 and 1 at 3.09 Å)", "Rh": "8 Zr at 2.83 Å and 4 Rh at 3.27 Å"}, "shortest_distances_of_other_pairs_Å": {"V–Rh": 3.37}, "lowest_mixture_of_other_formulas": [{"formula": "Zr2V3Rh", "space_group": "R-3m", "share_of_atoms": 0.8, "formation_energy_eV_per_atom": -0.329, "structure_is_from": "Alexandria"}, {"formula": "Zr7Rh3", "space_group": "P6_3mc", "share_of_atoms": 0.167, "formation_energy_eV_per_atom": -0.532, "structure_is_from": "Alexandria"}, {"formula": "ZrRh", "space_group": "Pnma", "share_of_atoms": 0.033, "formation_energy_eV_per_atom": -0.871, "structure_is_from": "the Materials Project"}], "energy_above_that_mixture_meV_per_atom": 53}, "structure": {"cell": {"a": 3.267, "c": 16.192}, "sites": [["Zr", "4e", 0, 0, 0.3987], ["V", "4e", 0, 0, 0.2081], ["Rh", "2a", 0, 0, 0]], "relaxed_in": "r²SCAN", "before_relaxation": {"source": "a guess, made by putting other elements into a known structure and scaling its cell", "space_group": "I4/mmm", "cell": {"a": 3.217, "c": 16.089}, "sites": [["Zr", "4e", 0, 0, 0.4029], ["V", "4e", 0, 0, 0.2052], ["Rh", "2a", 0, 0, 0]]}}, "notes_on_the_results": {"notes": ["In its magnetic order, a distortion strains the crystal by up to 1.3%, which is averaged out in the structure that is given."]}, "run_times": {"relaxation_and_ground_state": ["The learned potential PET-OMat, first guess at the structure, which DFT may not use (5 atoms): 12 s on 4 vCPUs (AMD EPYC).", "r²SCAN single point, 27 runs: from 6 s (5 atoms, 512 k-points, light settings) to 31 s (10 atoms, 256 k-points, spin-polarised, light settings) on 4 vCPUs (AMD EPYC), summing to 6.4 min.", "r²SCAN single point, 5 runs (10 atoms): from 11 s (288 k-points, spin-polarised, light settings) to 61 s (512 k-points, spin-polarised) on 16 vCPUs (AMD EPYC), summing to 1.9 min.", "r²SCAN relaxation, 2 runs (5 atoms, 512 k-points): 13 s (5 steps) and 59 s (spin-polarised, 8 steps) on 4 vCPUs (AMD EPYC).", "r²SCAN relaxation, 5 runs (spin-polarised): from 11 s (5 atoms, 512 k-points, 7 steps) to 25 s (10 atoms, 224 k-points, 8 steps) on 16 vCPUs (AMD EPYC), summing to 77 s.", "r²SCAN single point with band energies (10 atoms, 512 k-points, bands at 228 k-points, spin-polarised): 65 s on 16 vCPUs (AMD EPYC).", "Together these used 99 vCPU-minutes."]}}